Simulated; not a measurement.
{"formula": "KHoMo2O8", "space_group": "Pbcn", "property": "band gap under pressure", "method": {"name": "r²SCAN, from cells of slightly less and more volume with the shape and atoms relaxed, at 0 K", "program": "our DFT code", "known_error": "In our tests of r²SCAN on nine mostly stiff crystals without moments, the gap's dE/d ln V was on average 1.0 eV from the measured one and its dE/dP 7 meV per GPa, though a soft crystal's error per GPa can be many times that; none of those tests used our PAW files with 4f in the core."}, "notes": ["With 4f held in the core, the band edges are those of the other electrons, and the real crystal may have a 4f level between them.", "The remaining notes are on the crystal's structure and ground state.", "Ho is calculated as trivalent, with its 4f electrons held in the core, so their moment and levels are left out. Its PAW file is pslibrary's, regenerated with an added f projector that was set by agreement with VASP.", "The gap in r²SCAN is usually too narrow, but the 4f levels that are left out, above all Pr's and Tb's, can really lie inside a wide gap, and make the real one narrower still."], "caution": "Some of these results are doubtful; see the notes after them.", "values": {"gap_slope_with_pressure_meV_per_GPa": -0.7, "gap_slope_with_log_volume_eV": 0.02, "least_direct_gap_slope_with_log_volume_eV": 0.02, "hydrostatic_bulk_modulus_GPa": 32.1}, "structure": {"cell": {"a": 5.051, "b": 18.517, "c": 7.89}, "sites": [["K", "4c", 0, 0.2258, 0.25], ["Ho", "4c", 0, 0.996, 0.25], ["Mo", "8d", 0.0206, 0.3997, 0.5102], ["O", "8d", 0.1065, 0.3134, 0.9839], ["O", "8d", 0.233, 0.403, 0.3325], ["O", "8d", 0.2414, 0.4073, 0.6863], ["O", "8d", 0.2486, 0.0342, 0.503]], "relaxed_in": "r²SCAN", "starting_structure": "a measured one from the Crystallography Open Database"}, "ground_state": {"method": "r²SCAN", "program": "our DFT code", "energy_above_hull_meV_per_atom": 0, "band_gap_eV": 3.93, "magnetic_order_without_4f_moments": "none"}, "notes_on_the_results": {"notes": ["With 2% less and more volume (steps of 0.02 in ln V), and the shape and atoms relaxed, the pressure changes by +0.67 and −0.61 GPa, which is a bulk modulus of 32.1 GPa. Each 1% of volume changes a by 0.10%, b by 0.76% and c by 0.14%.", "The r²SCAN gap changes by −2 meV when squeezed and by −1 meV when stretched, so dE/d ln V is 0.02 eV and dE/dP is −0.7 meV per GPa. The two sides differ, so that slope is rough.", "The gap stays direct, so the least direct gap has nearly the same slope.", "A slope of under 1 eV in the volume is within the method's error, so even its sign is unsure."]}, "run_times": {"this_property": ["Our DFT code, r²SCAN relaxation in a fixed cell, 8 runs (48 atoms, 48 k-points): from 27 s (1 step) to 2.1 min (5 steps) on 16 vCPUs (Intel Xeon), summing to 10 min.", "Our DFT code, r²SCAN single point with band energies, 3 runs (48 atoms, 18 k-points, bands at 24 k-points): 35 to 36 s each on 16 vCPUs (Intel Xeon), summing to 1.8 min.", "Together these used 3.3 vCPU-hours."]}}